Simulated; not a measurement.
{"formula": "FeS6F2", "space_group": "P-1", "property": "magnetic ground state among collinear orders", "method": {"name": "r²SCAN+rVV10", "program": "dft", "known_error": "On insulators without a U in our tests, it told rightly whether a magnet has a net moment or is an antiferromagnet in 124 of 135, missed measured ordered moments by 0.4 μB on average, and gave an order to 9 of 22 that really have none. Its competing phases and elements may have used one too. Put on one zero, their energies agreed within 0.13 meV per atom in nine of ten, but about one magnetic run in fifty ended in another state."}, "notes": ["The moments are spins alone, and a site's is that within a sphere whose radius is about 0.4 of its atom's shortest bond.", "Without a U, the gap in r²SCAN+rVV10 of a compound with moments on an open d shell can be several times too narrow."], "caution": "Some of these results are doubtful; see the notes after them.", "structure": {"cell": {"a": 3.668, "b": 6.701, "c": 6.993, "alpha": 77.53, "beta": 84.22, "gamma": 84.1}, "sites": [["Fe", "1a", 0, 0, 0], ["S", "2i", 0.0547, 0.757, 0.5738], ["S", "2i", 0.1414, 0.2638, 0.693], ["S", "2i", 0.1706, 0.4828, 0.2332], ["F", "2i", 0.4309, 0.8471, 0.9284]], "relaxed_in": "r²SCAN+rVV10", "starting_structure": "a calculated one from the Alexandria database"}, "values": {"magnetic_order": "antiferromagnetic", "kind_of_order_is_decided_in_this_method": true, "net_moment_μB_per_formula_unit": 0.0, "site_moments_μB": {"Fe": [3.24, -3.24], "F": [0.07, -0.07]}, "list_of_orders": [{"order": "the ground state's order (spins opposed in all of the Fe–Fe pairs at 3.68 Å, all at 6.71 Å and all at 7.00 Å)", "energy_meV_per_magnetic_atom": -10.6}, {"order": "spins opposed in all of the Fe–Fe pairs at 3.68 Å, none at 6.71 Å and none at 7.00 Å", "energy_meV_per_magnetic_atom": -10.3}, {"order": "spins opposed in all of the Fe–Fe pairs at 3.68 Å, none at 6.71 Å and all at 7.00 Å", "energy_meV_per_magnetic_atom": -10.2}, {"order": "spins opposed in all of the Fe–Fe pairs at 3.68 Å, all at 6.71 Å and none at 7.00 Å", "energy_meV_per_magnetic_atom": -9.9}, {"order": "parallel spins", "energy_meV_per_magnetic_atom": 0}]}, "ground_state": {"method": "r²SCAN+rVV10", "program": "dft", "energy_above_hull_meV_per_atom": 212}, "notes_on_the_results": {"notes": ["By their coarse meshes of k-points, the list's energies can be several meV off.", "Spins are opposed in all of the Fe–Fe pairs at 3.67 Å. The spins form alternating (111) layers, 3.2 Å apart.", "This is the lowest state found from 14 collinear starts. The list's distances and energies, per Fe, are from rougher runs with fewer k-points, on the structure relaxed from parallel spins. With the two compared states relaxed and with the full k-points, this state lies 11.0 meV per Fe below parallel spins. The list leaves out further states, from −4.9 up."]}}